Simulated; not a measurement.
{"property": "adsorption energy", "adsorbate": "tBuOH", "adsorbate_name": "tert-butanol", "adsorbate_formula": "C4H10O", "surface": "bare anatase TiO₂(101)", "series": ["Adsorption of water and the alcohols, ROH, on bare anatase TiO₂(101), changing the group R", "Adsorption of tBuOH on bare oxides, changing the oxide"], "definition": "The energy of the slab with one adsorbate, less those of the relaxed clean slab and the free adsorbate, so that a negative one means binding. It has no zero-point, thermal or spin–orbit term.", "method": "Plane-wave PAW DFT, with a dipole correction and Gaussian smearing of 0.01 eV, extrapolated to none. r²SCAN+rVV10 relaxed the slabs at a cutoff of 570 eV with the Γ point. rev-vdW-DF2, RPBE-D3, HSE06-D3 and ωB97M-V are self-consistent single points on those structures, at 510 eV (570 for ωB97M-V). D3 is the dftd3 library's, with zero damping for RPBE and Becke–Johnson damping for HSE06. The free adsorbate is in a box, at Γ, relaxed from a conformer that the learned potential OrbMol chose. The DFT code's cutoffs are the middle of a smooth edge, and its single points have its search for lower electronic states. The slab's runs have no spin, and that with the adsorbate was tested for a magnetic state.", "slab": "The slab was cut from the bulk crystal, with 4 corrugated layers, of which the lowest is held. Its back is bare and relaxed. Its cell has 96 O and 48 Ti, and one adsorbate on one side, which is 0.86 per nm².", "search": "The learned potential PET-MAD with D3 and another learned potential proposed poses from 240 starts and 48 further moves. DFT took a few steps in 10 trials, and went on to relax 5. The search was for the whole molecule, and didn't look for its reactions, whose products may lie much lower. Starts were put in contact, so a barrier may lie between the gas and a structure here.", "known_errors": "Against 25 measured energies of small molecules on bare MgO, TiO₂ and ZnO, r²SCAN+rVV10 passed our check. It missed them by 0.12 eV on average (20% of their mean), always binding too strongly, and changes between like cases by 0.08 eV (23%). The other methods' errors in the energies were 9% in rev-vdW-DF2, 17% in RPBE-D3, 24% in HSE06-D3 and 19% in ωB97M-V. In 76 adsorptions of molecules on silicon and, less often, its oxide and nitride, mostly weak ones, the mean differences from our values corrected to CCSD(T) were 8% (0.05 eV) for r²SCAN+rVV10, 10% for rev-vdW-DF2, 12% for ωB97M-V, 15% for RPBE-D3 and 17% for HSE06-D3. In 70 random cases, two searches that were at least as thorough as this one differed by over 0.05 eV in five (by up to 1.2 eV, or about 50%), and in a sixth only one of them found a minimum with the molecule whole. So a lower structure is missed in a few per cent or more. In 25 cases, 1.3 to 2 times the area moved the energy by 0.02 eV on average (1%), and 0.19 at most. In 27 cases on nine crystalline faces, a slab half as thick again moved it by 0.01 eV on average (1%) and 0.08 at most, but on rutile TiO₂(110) the thickness moved it by up to 0.3 eV (12%).", "adsorption_energy_eV": {"r²SCAN+rVV10": -1.29, "rev-vdW-DF2": -1.1, "RPBE-D3": -1.07, "HSE06-D3": -1.3, "ωB97M-V": -1.32}, "agreement": "The 5 functionals agree on the sign. They span 0.25 eV, or 19% of r²SCAN+rVV10's value.", "log10_of_the_desorption_rate_per_s": {"about": "Only an estimate, which takes the binding energy for the barrier. Its prefactor of 1e16 per second is assumed, and could be off by two or three powers of ten. Each 0.1 eV of error in the energy is about another, and r²SCAN+rVV10 mostly binds too strongly, so the true rate is probably higher, and may lie outside the range. A reaction may come first.", "150 °C": {"r²SCAN+rVV10": 1, "range_over_the_functionals": [0, 3]}, "300 °C": {"r²SCAN+rVV10": 5, "range_over_the_functionals": [4, 7]}}, "in_r²SCAN+rVV10": {"geometry": {"about": "A bond here is a distance within 0.4 Å of the sum of two covalent radii, or 0.3 Å with H.", "binding": "Its O is bonded to 1 Ti of the surface. It donates 1 hydrogen bond.", "bonds_to_the_surface": {"adsorbate O (which had bonds to 1 C and 1 H) to surface Ti (which had bonds to 5 O)": {"ang": [2.2], "bond_index_ICOBI": [0.28]}}, "hydrogen_bonds_ang": [{"adsorbate O–H···O": 2.25}], "height_of_its_lowest_O_over_the_outermost_O_ang": 1.16, "its_most_changed_bonds_free_and_adsorbed_ang": {"C–O": [[1.438, 1.471]], "O–H": [[0.962, 0.972]]}, "angles_free_and_adsorbed_deg": {"at its bonded O": [[107.7], [108.5]]}, "largest_move_in_the_slab_but_for_H_ang": {"Ti": 0.15}, "shortest_distance_to_its_periodic_images_ang": 6.61}, "parts_of_the_energy_eV": {"straining_the_slab": 0.24, "straining_the_adsorbate": 0.05, "joining_the_two_in_those_shapes": -1.58}, "rVV10's_term_within_the_whole_eV": -0.34, "bader_charges_e": {"net_on_the_adsorbate's_atoms": 0.07, "at_its_closest_bonds_before_and_after": {"adsorbate O (which had bonds to 1 C and 1 H)": [-1.11, -1.16], "surface Ti (which had bonds to 5 O)": [2.29, 2.35]}}, "dipole_of_the_free_adsorbate_debye": 1.57, "shift_of_the_vacuum_level_on_adsorption_eV": -0.82, "structure": {"about": "In Å, from the slab's nearest atom, with z along the outward normal.", "cell_ang": [[11.325, 0.0, 0.0], [0.0, 10.247, 0.0], [0.0, 0.0, 34.0]], "adsorbate": ["C -0.38 -2.03 4.08", "C -0.44 -0.75 3.26", "C 0.60 0.25 3.72", "C -1.83 -0.16 3.24", "O -0.06 -1.12 1.89", "H -0.63 -1.82 5.12", "H 0.62 -2.47 4.04", "H -1.10 -2.76 3.70", "H 1.60 -0.20 3.70", "H 0.60 1.13 3.07", "H 0.39 0.57 4.74", "H -1.87 0.72 2.60", "H -2.55 -0.90 2.87", "H -2.13 0.13 4.25", "H -0.41 -2.01 1.70"], "nearest_atoms_of_the_slab": ["Ti 0.00 0.00 0.00", "O -1.83 -3.45 0.71", "O -0.02 1.64 0.79", "O -0.01 -1.91 -0.73", "O -1.93 -0.46 -0.02", "O 1.91 -0.47 0.02", "O -3.77 1.62 0.73", "O 1.85 -3.48 0.71", "Ti -1.90 -2.29 -0.76", "Ti 1.88 -2.31 -0.72", "Ti -3.80 0.02 -0.17", "Ti -1.88 -5.07 -0.15"]}}, "orbital_levels_from_the_vacuum_eV": {"about": "A thin slab's edges differ from a thick crystal's, and may be those of either face. An empty level within 1.2 eV of the vacuum is left out.", "r²SCAN+rVV10": {"clean_slab_over_the_whole_zone": {"highest_filled": -7.73, "lowest_empty": -4.96}, "free_adsorbate": {"highest_filled": -6.47}, "clean_slab_on_the_mesh": {"highest_filled": -7.85, "lowest_empty": -4.96}, "with_the_adsorbate_on_the_mesh": {"highest_filled": -7.03, "lowest_empty": -4.15, "shares_of_those_on_the_adsorbate": [0.01, 0.0]}}, "HSE06": {"clean_slab_over_the_whole_zone": {"highest_filled": -8.46, "lowest_empty": -4.55}, "free_adsorbate": {"highest_filled": -7.39}, "clean_slab_on_the_mesh": {"highest_filled": -8.58, "lowest_empty": -4.55}, "with_the_adsorbate_on_the_mesh": {"highest_filled": -7.76, "lowest_empty": -3.74, "shares_of_those_on_the_adsorbate": [0.0, 0.0]}}}, "runs_below": "They are those on the slab with its adsorbate, and any that ran out of memory. The references' had like inputs, and are left out with their warnings. The first steps were stopped after six on purpose, which the DFT code can call a failure.", "run_times": ["relaxations with a learned potential, and not DFT (159 atoms): 34 s on one shared H100.", "search for poses with the learned potential PET-MAD-S 1.6.0 and D3 (159 atoms): 1,683 s on 16 vCPUs (Intel Xeon).", "r²SCAN+rVV10 first steps from several poses in the DFT code, 3 runs (159 atoms): 275 to 514 s each on 8 vCPUs (AMD EPYC).", "r²SCAN+rVV10 relaxation, 5 runs (159 atoms): 162 to 832 s each on 8 vCPUs (AMD EPYC, Intel Xeon).", "r²SCAN+rVV10 single point, 2 runs (159 atoms): 219 to 1,126 s each on 8 vCPUs (AMD EPYC, Intel Xeon).", "rev-vdW-DF2 and RPBE single points (159 atoms): 46 s on 8 vCPUs (AMD EPYC).", "HSE06 single point (159 atoms): 1,183 s on 8 vCPUs (Intel Xeon).", "run in the DFT code that needed more memory: 2,599 s on 8 vCPUs (Intel Xeon).", "ωB97M-V single point (159 atoms): 1,341 s on 16 vCPUs (Intel Xeon)."]}